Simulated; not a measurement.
{"formula": "Zr3FeGe2", "space_group": "Pnma", "property": "orbital make-up of the electronic states", "method": {"name": "r²SCAN, with Löwdin's projections of the states", "program": "our DFT code", "known_error": "In our tests on 61 crystals, our DFT code and VASP agreed within 0.05 eV on a centre and 1 point on a share nine times in ten, but another choice of orbitals often changes a share by 10 to 60% of itself, and typically moves a centre by 0.1 eV, or by 0.3 for an early metal's d and 0.7 for a metal's p."}, "notes": ["Our DFT code projects the states on free atoms' orbitals, made orthogonal by Löwdin's method, and our own script averages over energy, so counts and shares are approximate.", "A shell's centre is the mean energy of the middle 80% of its filled states, over all its element's atoms, and its marks are the means around their 10% and 90% points. Its count includes its share of the bonds, so a formally empty shell has one too.", "Energies are from the Fermi level, and states are counted down to −12 eV, or −17 for Zr 4d, Ge 4s and Ge 4p. A shell may have gaps between its marks, so its centre is a mean and needn't be a level. Weight in a distant band can pull a mark far out, and the centre too.", "Densities of states are of both spins, and are converged to about 5%, except beside narrow peaks and in dips. Those at the Fermi level are averaged over about 0.1 eV, so beside a steep edge they take in its tail.", "The rest of the states lies in shells that aren't named, such as most elements' outer s, or in no orbital, as between the atoms. Most metals' empty p shells aren't projected on, so their neighbours' counts and shares take in part of that weight.", "The remaining notes are on the crystal's structure and ground state.", "r²SCAN puts the magnetic metals Cr, Fe and Co too low in energy beside many of their compounds, so one that has been made can seem unstable, most of all where that element is among its competing phases.", "r²SCAN can give a metal moments that are too large, or that the real one lacks, and can choose the wrong order."], "structure": {"cell": {"a": 10.821, "b": 3.963, "c": 10.397}, "sites": [["Zr", "4c", 0.048, 0.25, 0.1268], ["Zr", "4c", 0.2175, 0.25, 0.8048], ["Zr", "4c", 0.3726, 0.25, 0.0679], ["Fe", "4c", 0.1328, 0.25, 0.3668], ["Ge", "4c", 0.3119, 0.25, 0.5106], ["Ge", "4c", 0.4852, 0.25, 0.816]], "relaxed_in": "r²SCAN", "starting_structure": "a guess, made by putting other elements into a known structure and scaling its cell"}, "values": {"filled_shells": {"Zr 4d": {"electrons_per_atom": 3.1, "centre_eV": -1.95, "lower_mark_eV": -5.5, "upper_mark_eV": -0.4}, "Fe 3d": {"electrons_per_atom": 6.8, "centre_eV": -2.25, "lower_mark_eV": -3.8, "upper_mark_eV": -0.6}, "Ge 4s": {"electrons_per_atom": 1.3, "centre_eV": -9.11, "lower_mark_eV": -9.9, "upper_mark_eV": -6.7}, "Ge 4p": {"electrons_per_atom": 3.2, "centre_eV": -2.96, "lower_mark_eV": -4.7, "upper_mark_eV": -1.1}}, "states_at_the_fermi_level_per_eV_per_atom": 0.45, "mean_states_per_eV_per_atom_in_ranges_from_the_fermi_level": {"−1.5 to 0 eV": 0.86, "−0.3 to 0 eV": 0.63, "0 to 0.3 eV": 0.46, "0 to 1.5 eV": 0.6}, "shares_at_the_fermi_level_percent": {"Zr 4d": 61, "Fe 3d": 23, "Ge 4p": 9, "the rest": 6}, "states_at_the_fermi_level_per_eV_per_atom_of_its_element": {"Zr 4d": 0.55, "Fe 3d": 0.62, "Ge 4s": 0.005, "Ge 4p": 0.12}}, "ground_state": {"method": "r²SCAN", "program": "our DFT code", "energy_above_hull_meV_per_atom": 104, "magnetic_order": "antiferromagnetic"}, "notes_on_the_results": {"notes": ["Within 1.5 eV of the Fermi level the density of states, per eV and atom and averaged over about 0.1 eV, is highest (1.13) at −1.15 eV. Within 1.5 eV of the Fermi level it is lowest (0.40) at +0.10 eV."]}, "run_times": {"this_property": ["Our DFT code, r²SCAN single point with density of states (24 atoms, 144 k-points, 714-point k-mesh for the density of states, spin-polarised): 19 min on 16 vCPUs (Intel Xeon)."]}}